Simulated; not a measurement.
{"formula": "HgZnSe2", "space_group": "Cm", "property": "Seebeck coefficient against doping and temperature", "of": {"carriers": "holes"}, "method": {"name": "Boltzmann equation at a constant relaxation time, on HSE06's bands with spin–orbit coupling, as our own script fitted them to its levels and r²SCAN's", "program": "The DFT code and BoltzTraP2 26.3.1", "known_error": "In our tests on 16 doped crystals with gaps under 1 eV in r²SCAN, it missed 66 measured coefficients by 20 μV/K in the median, and nine in ten by under 70."}, "notes": ["BoltzTraP2 interpolated the bands from 286 k-points that symmetry leaves distinct, and misses further points near the edges by about 1 meV.", "Each mass is that of one parabolic band with as many holes and the same conductivity or Seebeck coefficient.", "The values without an axis are for grains of all orientations side by side. In so low a symmetry the axes are the conductivity's principal ones, which are found anew at each doping and temperature.", "While one sign of carrier conducts, the coefficient depends on how the relaxation time changes with energy, and not on its length. The second set of values has scattering in proportion to the density of states, which in doped crystals missed measurements by more, nearly always falling short, and sometimes had the wrong sign.", "Doping only moves the Fermi level in the static crystal's bands, which is crude at 10²¹ per cm³. Phonon drag and polarons are left out, and whether the crystal can be so doped or so heated isn't calculated."], "caution": "Some of these results are doubtful; see the notes after them.", "values": {"net_doping_per_cm3": [1e+18, 1e+19, 1e+20, 1e+21], "seebeck_coefficient_microvolt_per_K": {"300 K": [410, 227, 107, 43], "600 K": [556, 362, 196, 81], "900 K": [579, 444, 260, 114]}, "seebeck_coefficient_with_scattering_by_density_of_states_microvolt_per_K": {"300 K": [305, 130, 35, 12], "600 K": [437, 246, 97, 31], "900 K": [-154, 310, 153, 50]}, "seebeck_coefficient_by_axis_microvolt_per_K": {"best conducting": {"300 K": [394, 209, 87, 45], "600 K": [530, 337, 177, 83], "900 K": [580, 425, 246, 115]}, "second": {"300 K": [445, 260, 120, 40], "600 K": [577, 382, 204, 73], "900 K": [576, 448, 259, 104]}, "third": {"300 K": [442, 267, 150, 45], "600 K": [611, 417, 237, 88], "900 K": [581, 484, 293, 122]}}, "conductivity_over_relaxation_time_1e18_per_ohm_m_s": {"300 K": [0.062, 0.57, 4.1, 34], "600 K": [0.045, 0.44, 3.9, 33], "900 K": [0.04, 0.38, 3.6, 31]}, "conductivity_over_relaxation_time_by_axis_1e18_per_ohm_m_s": {"best conducting": {"300 K": [0.13, 1.1, 6.7, 45], "600 K": [0.076, 0.74, 6.0, 44], "900 K": [0.061, 0.58, 5.3, 42]}, "second": {"300 K": [0.039, 0.39, 3.6, 31], "600 K": [0.036, 0.36, 3.5, 29], "900 K": [0.035, 0.33, 3.2, 27]}, "third": {"300 K": [0.02, 0.19, 2.0, 26], "600 K": [0.022, 0.22, 2.3, 26], "900 K": [0.025, 0.23, 2.4, 25]}}, "undoped_seebeck_coefficient_microvolt_per_K": {"600 K": -533, "900 K": -358}, "undoped_seebeck_coefficient_with_scattering_by_density_of_states_microvolt_per_K": {"600 K": -704, "900 K": -464}, "undoped_seebeck_coefficient_by_axis_microvolt_per_K": {"best conducting": {"600 K": -409, "900 K": -289}, "second": {"600 K": -613, "900 K": -403}, "third": {"600 K": -602, "900 K": -394}}, "undoped_conductivity_over_relaxation_time_1e18_per_ohm_m_s": {"600 K": 0.00084, "900 K": 0.025}, "undoped_conductivity_over_relaxation_time_by_axis_1e18_per_ohm_m_s": {"best conducting": {"600 K": 0.00094, "900 K": 0.027}, "second": {"600 K": 0.00081, "900 K": 0.024}, "third": {"600 K": 0.00076, "900 K": 0.023}}, "undoped_carriers_of_each_sign_per_cm3": {"600 K": 2500000000000000.0, "900 K": 8.2e+16}, "fermi_level_below_the_valence_band_top_eV": {"300 K": [-0.05, 0.01, 0.11, 0.34], "600 K": [-0.19, -0.07, 0.08, 0.32], "900 K": [-0.35, -0.17, 0.02, 0.3]}, "conductivity_mass_in_electron_masses": {"300 K": [0.45, 0.49, 0.68, 0.83], "600 K": [0.63, 0.64, 0.72, 0.86], "900 K": [0.73, 0.74, 0.77, 0.9]}, "seebeck_mass_in_electron_masses": {"300 K": [0.52, 0.56, 0.84, 1.4], "600 K": [0.81, 0.83, 1.0, 1.4], "900 K": [1.0, 1.1, 1.1, 1.4]}, "highest_power_factor_over_relaxation_time_1e10_W_per_m_K2_s": {"300 K": 6.5, "600 K": 22, "900 K": 41}, "doping_at_that_power_factor_per_cm3": {"300 K": 6e+20, "600 K": 7e+20, "900 K": 8e+20}, "seebeck_coefficient_at_that_power_factor_microvolt_per_K": {"300 K": 55, "600 K": 96, "900 K": 124}, "with_a_coefficient_of_at_least_100_microvolt_per_K": {"highest_power_factor_over_relaxation_time_1e10_W_per_m_K2_s": {"300 K": 5.0, "600 K": 22}, "doping_at_that_power_factor_per_cm3": {"300 K": 1e+20, "600 K": 6e+20}, "seebeck_coefficient_at_that_power_factor_microvolt_per_K": {"300 K": 100, "600 K": 101}}, "gap_of_these_bands_eV": 0.84}, "structure": {"cell": {"a": 13.765, "b": 4.132, "c": 7.256, "beta": 99.46}, "sites": [["Hg", "2a", 0, 0, 0], ["Hg", "2a", 0.2434, 0, 0.7274], ["Zn", "2a", 0.4919, 0, 0.4795], ["Zn", "2a", 0.7481, 0, 0.2386], ["Se", "2a", 0.1958, 0, 0.0671], ["Se", "2a", 0.4384, 0, 0.7828], ["Se", "2a", 0.6714, 0, 0.5196], ["Se", "2a", 0.9282, 0, 0.3168]], "relaxed_in": "r²SCAN+rVV10", "starting_structure": "a calculated one from the Alexandria database"}, "ground_state": {"method": "r²SCAN+rVV10", "program": "dft", "energy_above_hull_meV_per_atom": 23, "magnetic_order": "none"}, "notes_on_the_results": {"notes": ["The bands are r²SCAN's, corrected by a fit to HSE06's own levels at 38 k-points. Near the edges the fit misses a point that is left out of it by about 6 meV, on average.", "The bands have a gap of 0.84 eV, against a gap of 0.33 eV in r²SCAN with spin–orbit coupling. HSE06 was made self-consistent on a thin k-mesh, which can widen a narrow gap by about 0.05 eV.", "Within 0.3 eV of their top, the valence bands have maxima at Γ (one valley) and at Γ (one valley, in one spin–orbit branch, 0.11 eV lower). Where the coupling parts the spins, a valley that is named for a point may lie beside it.", "The undoped crystal's own electrons and holes change the coefficient by 10 μV/K or more up to 10¹⁸ per cm³ at 900 K, and the second set's often at heavier doping and lower temperature too. Those values hang on the gap, and on giving electrons and holes the same relaxation time.", "The undoped values hang on the gap, and the coefficient above all on the assumption that electrons and holes have the same relaxation time. At 600 and 900 K they hold only for a perfect crystal, since a real one's defects can outnumber so few carriers. At 300 K the gap is too wide for the sums to give them.", "The highest power factor is sought among the dopings of 10¹⁷ to 10²¹ per cm³ that give the coefficient the carriers' own sign, and leave the Fermi level within 0.5 eV of the gap. At 300 and 600 K its coefficient is under 100 μV/K in size, so the carriers' own conduction of heat would leave a poor thermoelectric.", "The remaining notes are on the crystal's structure and ground state.", "Another structure of this formula, one from Alexandria in space group I-42d, lies 6 meV per atom below the crystal.", "In r²SCAN+rVV10, a gap as narrow as this crystal's is often half the real one, or less."]}, "run_times": {"this_property": ["r²SCAN single point, 2 runs (8 atoms): 9 s (48 k-points) and 33 s (200 k-points) on 4 vCPUs (AMD EPYC).", "r²SCAN single point with band energies (8 atoms, 120 k-points, bands at 193 k-points): 20 s on 16 vCPUs (AMD EPYC).", "r²SCAN single point with band energies, 3 runs (8 atoms, 120 k-points): from 18 s (bands at 1 k-point) to 26 s (bands at 16 k-points) on 4 vCPUs (AMD EPYC), summing to 63 s.", "r²SCAN+SOC single point with band energies, 7 runs (8 atoms, 96 k-points): from 18 s (bands at 8 k-points) to 36 s (bands at 93 k-points) on 16 vCPUs (AMD EPYC), summing to 3.3 min.", "Gaussian-process model of a hybrid's correction to the bands, 3 runs: 2 s each on 4 vCPUs (AMD EPYC), summing to 6 s.", "HSE06+SOC single point with band energies, 2 runs (8 atoms, 16 k-points, light settings): 2.7 min (bands at 13 k-points) and 2.7 min (bands at 18 k-points) on 16 vCPUs.", "BoltzTraP2, band interpolation and Boltzmann transport (8 atoms, 12 bands, 286 irreducible k-points): 25 s on 4 vCPUs (AMD EPYC).", "BoltzTraP2, band interpolation and search for valleys (8 atoms, 12 bands, 286 irreducible k-points): 20 s on 4 vCPUs (AMD EPYC).", "Together these used 2.6 vCPU-hours."]}}